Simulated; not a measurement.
{"formula": "Cu5In", "space_group": "P-62m", "property": "relaxed structure and formation energy", "method": {"name": "r²SCAN", "program": "dft", "known_error": "On alloys and other crystals with few anions or none in our tests, it missed measured formation enthalpies by 0.05 eV per atom and volumes by 1.5% on average. Its competing phases and elements may have used any of our builds. Put on one zero, their energies agreed within 0.13 meV per atom in nine of ten, but about one magnetic run in fifty ended in another state."}, "notes": ["A learned potential took the relaxation's first steps, and DFT finished it. No distortion of lower symmetry was looked for, except any that an order of spins or orbitals brings, so the crystal may be unstable against one.", "The hull is built from a list of measured and predicted phases of these elements, in the same method. Most of those were relaxed by a learned potential and then loosely by DFT, which in a few left the potential's cell as it was.", "In our tests the cohesive energies of 22 transition metals missed by 0.4 eV per atom on average, and a compound carries its elements' errors in proportion.", "The states at the Fermi level are averaged over about 0.1 eV.", "A label such as Cu1 counts that element's sites, in the structure's order.", "The formation energy is relative to fcc Cu and tetragonal In.", "Our list of phases has no other structure of this formula, so none was compared."], "values": {"formation_energy_eV_per_atom": 0.014, "energy_above_hull_meV_per_atom": 35, "cohesive_energy_eV_per_atom": 3.63, "band_gap_eV": 0.0, "states_at_fermi_level_per_eV_per_atom": 0.28, "unenhanced_sommerfeld_coefficient_mJ_per_K2_per_mol_of_atoms": 0.66, "density_g_per_cm3": 9.19, "volume_Å3_per_atom": 13.03, "magnetic_order": "none", "dimensions_of_bonding": 3, "is_polar": false, "nearest_neighbours_Å": {"Cu–Cu": 2.55, "Cu–In": 2.66}, "neighbours": {"Cu1": "9 Cu (6 at 2.59 and 3 at 2.66 Å) and 3 In at 2.66 Å [anticuboctahedron]", "Cu2": "10 Cu (4 at 2.55, 4 at 2.59 and 2 at 2.88 Å) and 2 In at 2.71 Å [anticuboctahedron]", "In": "12 Cu (6 at 2.66 and 6 at 2.71 Å) [anticuboctahedron]"}, "lowest_mixture_of_other_formulas": [{"formula": "Cu7In3", "space_group": "P-1", "share_of_atoms": 0.556, "formation_energy_eV_per_atom": -0.038, "structure_is_from": "the Materials Project"}, {"formula": "Cu", "share_of_atoms": 0.444}], "energy_above_that_mixture_meV_per_atom": 35}, "structure": {"cell": {"a": 4.599, "c": 4.268}, "sites": [["Cu", "2c", "1/3", "2/3", 0], ["Cu", "3g", 0.3618, 0, 0.5], ["In", "1a", 0, 0, 0]], "relaxed_in": "r²SCAN", "before_relaxation": {"source": "a calculated one from the Alexandria database", "space_group": "P-62m", "cell": {"a": 4.653, "c": 4.334}, "sites": [["Cu", "2c", "1/3", "2/3", 0], ["Cu", "3g", 0.36, 0, 0.5], ["In", "1a", 0, 0, 0]]}}, "notes_on_the_results": {"notes": ["The relaxed crystal is itself among the listed phases, one from Alexandria.", "No lower state came from starting with parallel spins."]}, "run_times": {"relaxation_and_ground_state": ["The learned potential PET-MAD, first guess at the structure, which DFT may not use (6 atoms): 16 s on 4 vCPUs (AMD EPYC).", "r²SCAN single point, 5 runs (6 atoms): from 8 s (150 k-points, spin-polarised) to 13 s (1,452 k-points) on 4 vCPUs (AMD EPYC), summing to 51 s.", "r²SCAN relaxation (6 atoms, 576 k-points, 5 steps): 17 s on 4 vCPUs (AMD EPYC).", "r²SCAN single point with band energies (6 atoms, 9×9×9 k-mesh, bands at 210 k-points): 15 s on 4 vCPUs (AMD EPYC).", "Together these used 6.6 vCPU-minutes."]}}